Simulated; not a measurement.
{"formula": "Y5In3", "space_group": "P6_3/mcm", "property": "electric field gradients and quadrupole couplings", "method": {"name": "r²SCAN", "program": "dft", "known_error": "In our tests on 74 crystals, 83 quadrupole couplings of various elements lay typically 10% from the measured ones, and within 25% four times in five, though small ones can be far off."}, "notes": ["The gradients are for atoms at rest. Vzz is the tensor's principal value of largest size. A coupling is the size of eQVzz/h, for the isotope's tabulated quadrupole moment Q (Stone, IAEA, INDC(NDS)-0833, 2021). A site's number counts its element's sites in the structure's order.", "Spin–orbit coupling is left out, which can move the gradients at and beside In. In our tests it moved some heavy elements' by next to nothing, and Bi's in Bi₂Se₃ by over half."], "caution": "Some of these results are doubtful; see the notes after them.", "structure": {"cell": {"a": 9.057, "c": 6.628}, "sites": [["Y", "4d", "1/3", "2/3", 0], ["Y", "6g", 0.2401, 0, 0.25], ["In", "6g", 0.5996, 0, 0.25]], "relaxed_in": "r²SCAN", "starting_structure": "a calculated one from the Open Quantum Materials Database"}, "values": {"sites": {"Y1": {"Vzz_1e21_V_per_m2": -2.03, "asymmetry": 0.0}, "Y2": {"Vzz_1e21_V_per_m2": -5.43, "asymmetry": 0.02}, "In": {"Vzz_1e21_V_per_m2": 15.5, "asymmetry": 0.22, "Vzz_axis": "along c", "isotope": "115In", "quadrupole_coupling_size_MHz": 289, "highest_NQR_line_MHz": 48.0}}}, "ground_state": {"method": "r²SCAN", "program": "dft", "energy_above_hull_meV_per_atom": 21, "magnetic_order": "none"}, "notes_on_the_results": {"notes": ["By Löwdin's projections, In's p orbital along the axis of Vzz holds 0.78 electrons, and the two across it 0.99 each on average. These counts move charge from anions to cations, so they compare only between sites with like neighbours, and to about 0.03 electron. In our tests such counts followed large changes of a gradient, but not always those of about 10%.", "At Y1 and Y2, a coarser mesh of k-points may change the gradient by up to a quarter, or by 0.04 × 10²¹ V/m² where it is small.", "The remaining notes are on the crystal's structure and ground state.", "Another structure of this formula, one built by analogy in space group I4/mcm, lies 18 meV per atom below the crystal."]}, "run_times": {"this_property": ["r²SCAN single point with electric field gradients, 2 runs (16 atoms): 10 s (288 k-points) and 12 s (490 k-points) on 16 vCPUs (AMD EPYC).", "r²SCAN single point (16 atoms, 288 k-points): 17 s on 16 vCPUs (AMD EPYC).", "Together these used 10 vCPU-minutes."]}}